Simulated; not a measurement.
{"formula": "Au4SnGe", "space_group": "P-1", "property": "band gap", "method": {"name": "HSE06, without phonons or spin–orbit coupling", "program": "dft", "known_error": "In our tests HSE06 closed several narrow gaps, of up to 0.3 eV, and an optical one of 0.75 eV. A zero can also be false where the real crystal has a lower symmetry."}, "notes": ["The remaining notes are on the crystal's structure and ground state.", "The crystal's structure is within 0.1 Å of space group C2/m."], "structure": {"cell": {"a": 3.566, "b": 5.886, "c": 6.16, "alpha": 100.31, "beta": 90.55, "gamma": 107.45}, "sites": [["Au", "2i", 0.1543, 0.3124, 0.4158], ["Au", "2i", 0.3344, 0.6618, 0.1355], ["Sn", "1a", 0, 0, 0], ["Ge", "1f", 0.5, 0, 0.5]], "relaxed_in": "r²SCAN", "starting_structure": "a calculated one from the Alexandria database"}, "values": {"band_gap_eV": 0.0, "band_gap_with_spin_orbit_eV": null}, "ground_state": {"method": "r²SCAN", "program": "dft", "energy_above_hull_meV_per_atom": 101, "band_gap_eV": 0.0, "band_gap_with_spin_orbit_eV": 0.0, "magnetic_order": "none"}, "notes_on_the_results": {"notes": ["HSE06 with spin–orbit coupling wasn't run, since so plain a metal would have no gap with it either."]}, "run_times": {"this_property": ["HSE06 single point with band energies (6 atoms, 128 k-points, bands at 9 k-points): 26 s on 16 vCPUs (Intel Xeon)."]}}